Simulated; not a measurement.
{"property": "XPS core-level shifts at a defect", "host": "rutile SnO₂", "formula": "SnO2", "space_group": "P4_2/mnm", "defect": "a vacancy of Sn", "symbol": "v_Sn(-4)", "charge": -4, "series": ["Core-level shifts of the host's atoms around native defects in rutile SnO₂"], "method": "Every value is calculated by DFT, and not measured, in the plane-wave PAW program VASP 6.6.1. The cell has 120 sites, on a lattice from r²SCAN in our DFT code, with one mean-value k-point, a cutoff of 410 eV and the PAW files O and Sn_d. The start is the lowest state of this charge in an earlier search of many sites, shapes and spins, in r²SCAN and HSE06. Its relaxation is in the meta-GGA r²SCAN, as a closed shell. That state's bonds, charges and core levels are used to choose at most three atoms, within 5.5 Å of the defect. On that structure, r²SCAN, the screened hybrid HSE06 and the GGA PBEsol give each one's binding energy as the difference of two total energies (ΔSCF), without and with a whole core hole. Its electron leaves the cell, the valence electrons relax, and the atoms and the other core electrons are held. The hole has no spin, and there is no spin–orbit coupling. Such an energy holds a constant of the PAW file, so only its shift is given, from a reference in the same supercell. Our own code aligns each cell with the perfect one by its far atoms' core levels, and takes out the potential of a charged defect's images, as Kumagai and Oba's point charges (Phys. Rev. B 89, 195205) in the crystal's calculated static permittivity. Bader charges are from critic2, with the smooth valence density summed in the whole density's basins, so they can differ from all-electron ones. The warm-ups start from neutral atoms' density, which in a charged cell draws a harmless warning from VASP's mixer (BRMIX).", "definitions": "A positive shift is to a higher binding energy. It's that between two peaks of one sample, with one Fermi level, in the limit of few defects. A defect that moves the Fermi level also moves all the peaks together, which isn't counted. A charged defect's own potential is counted, with no screening by free carriers or by a nearby defect of the other sign. The initial-state part is from the Kohn–Sham core level in the ground state, and the screening part is the rest, which is negative where the electrons screen the hole better than at the reference. The final state is the one that an SCF with a closed shell reached, and there are no satellites, widths or intensities. Few atoms lie beside a dilute defect, so a shift doesn't show that its peak could be seen. A small v is a vacancy.", "lab_check": "This method missed its lab check, whose mark was a mean miss of 25%. On 36 shifts of a host's atom with one or two known bonds changed, r²SCAN's mean miss was 0.63 eV, or 56% of the measured shifts' mean size (59% in HSE06 and 52% in PBEsol). Of the 34 that were measured at 0.3 eV or more, it gave 33 the right sign and 1 almost no shift, but it gave the smaller shift of Si–H in silicon the wrong sign. All are lines of O, C, Si, Ge or As, so no metal's line was checked, and none was measured at a lone defect in a bulk crystal. They are of the same bond at a surface, at an interface or in a film, where its strain, screening and charge differ. Our shift was too large in 13 of the 14 where our defect was charged (mostly O–H), and too small in 15 of the 22 where it was neutral. On 6 shifts between two forms of a guest, mostly in heavily doped or implanted samples, r²SCAN's mean miss was 2.55 eV (89%), with every sign right. Most of that miss is from two shifts in SiO₂ between forms of opposite charge, which it made about 2.5 times too large.", "known_error": "In our tests in r²SCAN, a cell about twice as large moved 35 shifts at 16 charged defects by a mean 0.02 eV (1.5% of their mean size) and at most 0.08, and 12 shifts at 6 neutral ones by a mean 0.04 eV (6%) and at most 0.15, at a deep defect in silicon. A cutoff of 600 eV with harder PAW files for the light elements moved 20 shifts by a mean 0.01 eV (0.7%). Like atoms' core levels in the perfect cells differ by up to 0.04 eV, and mostly by under 0.01, so a shift of under 0.1 eV means little. Searching 61 defects again, with three times the random moves, found a lower state at 7 of their 183 stable charges (4%).", "lines": [{"line": "O 1s", "atom": "O3", "which": "the O whose bonds the defect changes most, or one of several such, which is on or near a site of its own, 2.2 Å from the nearest part of the defect", "neighbours_in_r²SCAN": "2 Sn at 1.92 to 1.95 Å", "Bader_charge_in_r²SCAN_e": -1.25, "against": "the line of O in the perfect crystal", "shift_eV": {"r²SCAN": -2.93, "HSE06": -2.97, "PBEsol": -2.77}, "agreement_between_methods": "The three methods agree on the sign. They span 0.20 eV, or 7% of their mean size.", "parts_in_r²SCAN_eV": {"initial_state": -3.01, "screening": 0.08}, "alignment_and_images_included_in_r²SCAN_eV": -1.46, "reference_sites_in_r²SCAN": [{"neighbours": "3 Sn at 2.06 to 2.07 Å", "Bader_charge_e": -1.29}]}, {"line": "Sn 3d", "atom": "Sn7", "which": "of the Sn at and around the defect, the one with the largest initial-state shift, which is on or near a site of its own, 3.1 Å from the nearest part of the defect", "neighbours_in_r²SCAN": "6 O at 1.95 to 2.15 Å", "Bader_charge_in_r²SCAN_e": 2.57, "against": "the line of Sn in the perfect crystal", "shift_eV": {"r²SCAN": -1.97, "HSE06": -1.99, "PBEsol": -1.86}, "agreement_between_methods": "The three methods agree on the sign. They span 0.13 eV, or 7% of their mean size.", "parts_in_r²SCAN_eV": {"initial_state": -1.97, "screening": 0.0}, "alignment_and_images_included_in_r²SCAN_eV": -1.42, "reference_sites_in_r²SCAN": [{"neighbours": "6 O at 2.06 to 2.07 Å", "Bader_charge_e": 2.58}]}], "structure_in_r²SCAN": {"shape": "A 6-fold site of Sn is empty.", "largest_force_eV_per_Å": 0.03, "triplet_above_the_closed_shell_at_this_structure_and_k_point_eV": 2.12, "nearest_and_most_shifted_atoms": {"columns": "atom, x, y and z (Å from the defect's middle), Bader charge (e), and initial-state shift (eV; O 1s and Sn 3d) from its own site in the perfect crystal, or for one of the defect's own atoms from its reference", "rows": ["O1 -1.500 -1.486 0.000 -1.17 -2.66", "O2 1.500 1.486 0.000 -1.17 -2.66", "O3 -0.979 0.995 1.734 -1.25 -3.01", "O4 0.979 -0.995 -1.734 -1.25 -3.01", "O5 -0.979 0.994 -1.734 -1.25 -3.00", "O6 0.980 -0.994 1.734 -1.25 -3.00", "Sn7 0.000 0.000 3.091 +2.57 -1.97", "Sn8 0.000 0.000 -3.092 +2.57 -1.97", "Sn9 -2.340 -2.327 -1.563 +2.53 -1.42", "Sn10 2.341 2.327 1.563 +2.53 -1.42", "Sn11 -2.340 -2.327 1.563 +2.53 -1.43", "Sn12 2.341 2.327 -1.563 +2.53 -1.43", "Sn13 -2.338 2.349 1.603 +2.55 -1.49", "Sn14 -2.338 2.348 -1.603 +2.55 -1.49", "Sn15 2.338 -2.349 -1.603 +2.55 -1.49", "Sn16 2.338 -2.348 1.603 +2.55 -1.49"]}, "primitive_cell_Å": ["0.0000 0.0000 3.2007", "4.7596 0.0000 0.0000", "0.0000 4.7596 0.0000"], "supercell_matrix": [[-2, 2, -1], [2, -1, -2], [-2, -2, 1]], "nearest_image_Å": 12.4}, "run_times": ["r²SCAN relaxation in VASP, with core levels and a triplet's single point (119 atoms): 1,073 s on 16 vCPUs (AMD EPYC).", "r²SCAN relaxation of the perfect cell in VASP, with core levels (120 atoms): 275 s on 16 vCPUs (AMD EPYC).", "r²SCAN single point in VASP, and its Bader charges in critic2, 2 runs (119 to 120 atoms): 169 to 220 s each on 16 vCPUs (AMD EPYC).", "r²SCAN single points without a core hole and with each, in VASP, from a semilocal warm-up, 3 runs (119 to 120 atoms): 376 to 410 s each on 16 vCPUs (AMD EPYC).", "HSE06 single point without a core hole, in VASP, from a semilocal warm-up, 2 runs (119 to 120 atoms): 552 to 693 s each on 16 vCPUs (AMD EPYC).", "HSE06 single point with a core hole, in VASP, from a semilocal warm-up, 4 runs (119 to 120 atoms): 873 to 1,626 s each on 16 vCPUs (AMD EPYC).", "PBEsol single points without a core hole and with each, in VASP, from a semilocal warm-up, 3 runs (119 to 120 atoms): 220 to 514 s each on 16 vCPUs (AMD EPYC, Intel Xeon).", "PBEsol single point without a core hole, in VASP, from a semilocal warm-up (120 atoms): 95 s on 16 vCPUs (Intel Xeon)."]}